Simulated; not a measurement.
{"conductor": "CoSi2 (fluorite)", "boundary": "Σ5 (310)[001] symmetric tilt boundary", "disorientation_deg": 36.9, "guest": "Cl in place of Si", "series": ["The resistance that guests add to the Σ5 (310)[001] symmetric tilt boundary of CoSi2 (fluorite)", "The resistance that Cl adds to conductors' grain boundaries"], "method": "Landauer transmission at zero bias between two semi-infinite perfect crystals, from plane-wave PAW DFT in our DFT code, in r²SCAN, PBEsol and LAK (the meta-GGA of Lebeda, Aschebrock and Kümmel), all on one structure. The junction's potential comes from a slab of 351 atoms, with about 15 Å or more of each crystal, k-points that span 38 Å or more, a Gaussian smearing of 0.1 eV and no search for lower electronic states. Each crystal's potential comes from a bulk run of its own. The plane waves fade out smoothly around 510 eV in r²SCAN, 390 eV in PBEsol and 570 eV in LAK. The conductance per area, G, is averaged over the electrons' energies at 300 K, with the atoms at rest, and is summed over 310 inequivalent k-points in r²SCAN, which the program refined. With G₁ and G₂ the perfect crystals' ballistic conductances, the specific resistance is 1/G − (1/G₁ + 1/G₂)/2, a formula that takes the arriving electrons' directions to be randomised. 1 fΩ m² is 10⁻¹⁵ Ω m². Those sizes and methods are of the cell with 1.12 guests per nm². The clean boundary has the same cutoffs, in its own repeat.", "structure_found_by": "The clean boundary is flat, ordered and at 0 K. 6,984 trials on interatomic potentials, ranked by the learned potential PET-MAD, proposed its forms, at the crystal's own composition. r²SCAN relaxed the best in a periodic bicrystal, whose boundaries are about 12 Å apart, and this is the lowest that ended soundly, or the simplest that ties with it. It was then set between two perfect crystals at r²SCAN's lattice, which were held at the offset of that bicrystal's grains, and r²SCAN relaxed the 19 Å between them again, in a slab with about 7 Å or more of each. At 1.12 guests per nm², a learned potential proposed the guest's sites, r²SCAN relaxed 7 of them, and the lowest sound one was taken. Every cell was relaxed as a bicrystal with guests at one of its two boundaries, whose grains could part and slide, and then between perfect crystals as the clean one was. The guests are an ordered array, and not a random one. The dilute guest had no moment over 0.1 μB, so no cell has spin.", "tests": "On 15 ordered grain boundaries in 11 conductors, 25 Å of each crystal in the slab changed the resistance by at most 0.5%. Relaxing a region about 10 Å thicker around each of those boundaries changed its resistance by at most 2%. As a second code, SIESTA with TBtrans repeated 200 of our smaller ordered boundaries in PBEsol, on the same structures and by the same formula. Of those, 95 had a guest, and 183 were drawn at random. It gave no result on 2 more. Our DFT code's whole resistance differed from SIESTA's by a median 1.3%, and by at most 20%. In seven null tests, in which the guest was the host's own atom in a shaken supercell, the resistance came within 1.5% of the clean boundary's, and our margin for a real change is twice that. Without the refined run, what the guests add in the main method moved by a median 0.2% of the clean boundary's resistance, and by at most 3%, in 51 cells of 19 cases. A null test at copper's coherent twin was then 3.6% off, so without that run the margin is 7% at a boundary that reflects under a tenth.", "lab_check": "We found no usable measurement of what a known amount of an impurity adds to a boundary's resistance. On elemental metals' clean boundaries this method missed its lab check, as in earlier studies, since real polycrystals resisted up to several times as much.", "doubts": ["Some of these results are doubtful; see the notes after them."], "the_dilute_site": {"about": "In r²SCAN, PBEsol and RPBE, on r²SCAN's structures, scaled to each method's lattice, at a fixed length and at 0 K. A negative energy favours the boundary over the guest's lowest such site in the bulk. That form was also relaxed in a larger cell, of 324 sites, and these energies count from there. In 20 tests, twice the area moved such an energy by about 0.04 eV on average (3 to 6% of the mean size), and by 0.2 eV at most. The lab check above isn't of these energies.", "sort": "in place of Si", "distance_from_the_boundary's_plane_A": 0.95, "segregation_energy_eV": {"r²SCAN": -2.17, "PBEsol": -1.93, "RPBE": -1.87}}, "by_coverage": [{"guests_per_nm2": 1.12, "guests'_spacing_along_their_rows_and_between_those_A": [8.4, 10.6], "doubts": ["Some of these results are doubtful; see the notes after them."], "results": {"r²SCAN": {"specific_resistance_fOhm_m2": 2.77, "conductance_per_fOhm_m2": 0.2482, "perfect_crystal's_ballistic_conductance_per_fOhm_m2": 0.795, "percent_of_channels_reflected": 68.8, "program's_estimate_of_the_k_sum's_error_in_the_conductance_percent": 0.9}, "PBEsol": {"specific_resistance_fOhm_m2": 2.6, "conductance_per_fOhm_m2": 0.2606, "perfect_crystal's_ballistic_conductance_per_fOhm_m2": 0.809, "percent_of_channels_reflected": 67.8, "program's_estimate_of_the_k_sum's_error_in_the_conductance_percent": 0.8}, "LAK": {"specific_resistance_fOhm_m2": 2.93, "conductance_per_fOhm_m2": 0.2383, "perfect_crystal's_ballistic_conductance_per_fOhm_m2": 0.787, "percent_of_channels_reflected": 69.7, "program's_estimate_of_the_k_sum's_error_in_the_conductance_percent": 1.0}}, "clean_boundary's_specific_resistance_fOhm_m2": {"r²SCAN": 2.35, "PBEsol": 2.23, "LAK": 2.47}, "added_resistance_fOhm_m2": {"r²SCAN": 0.42, "PBEsol": 0.37, "LAK": 0.45}, "added_as_percent_of_the_clean": {"r²SCAN": 18, "PBEsol": 17, "LAK": 18}, "agreement": "All 3 methods with a value have it raise the resistance, by 17% to 18%.", "in_r²SCAN": {"guest's_neighbours_within_1.25_times_its_shortest_bonds_A": {"Co": [2.17], "Si": [2.38, 2.44, 2.79]}, "widening_over_the_clean_boundary_A": 0.03, "grains'_slide_from_the_start_A": 0.01, "largest_change_in_a_distance_under_3.5_A_from_the_start_A": 0.02, "guest's_Bader_charge_e": -0.77}, "notes_on_the_results": {"doubts": ["In r²SCAN and PBEsol and LAK this cell or the clean one lacks the second, refined self-consistent run, so their difference is less sure."]}}], "the_boundary": {"about": "In r²SCAN, for the clean boundary in the periodic bicrystal. A bond joins unlike atoms within 2.88 Å. An atom is disturbed if its neighbours lie, as a root mean square, over a tenth of the shortest bond from their places in either grain.", "lattice_constants_A": [5.316, 5.316, 5.316], "energy_J_m2": 1.29, "excess_volume_A3_per_A2": 0.22, "repeat's_area_A2": 89.4, "the_boundary's_plane_is": "no mirror or glide plane", "disturbed_atoms_per_nm2": 56.0, "net_bonds_missing_per_nm2": 7.8, "shortest_distances_A": {"bicrystal": {"Co–Co": 2.49, "Co–Si": 2.18, "Si–Si": 2.38}, "bulk": {"Co–Co": 3.76, "Co–Si": 2.3, "Si–Si": 2.66}}}, "structure_at_1.12_guests_per_nm2": {"guest's_place_among_the_atoms_between_counted_from_0": 69, "repeat_in_the_plane_A": [[10.6311, 0.0, 0.0], [0.0, 8.4046, 0.0]], "lower_crystal": {"fills_the_heights_below_A": 3.242, "vectors_A": [[-5.3155, 0.0, 0.0], [0.0, -8.4046, 0.0], [2.6578, -2.5214, 0.8405]], "atoms_A": [["Co", -0.008, 6.864, 1.141], ["Si", 1.321, 6.024, 2.822], ["Si", 3.978, 4.343, 6.183]]}, "atoms_between_A": [["Si", 6.639, 3.499, 3.669], ["Si", 1.326, 3.498, 3.669], ["Si", 3.977, 3.5, 3.667], ["Si", 9.289, 3.499, 3.67], ["Co", 7.962, 7.709, 3.653], ["Co", 2.652, 7.707, 3.66], ["Si", 9.284, 0.988, 4.495], ["Si", 3.985, 0.979, 4.505], ["Si", 6.631, 0.98, 4.509], ["Si", 1.326, 0.986, 4.498], ["Co", -0.009, 5.179, 4.5], ["Co", 5.309, 5.181, 4.502], ["Si", 1.315, 6.868, 5.335], ["Si", 6.63, 6.871, 5.335], ["Si", 9.298, 6.871, 5.327], ["Si", 3.987, 6.867, 5.338], ["Co", 2.658, 2.657, 5.356], ["Co", 7.958, 2.657, 5.361], ["Si", 3.983, 4.342, 6.181], ["Si", 9.294, 4.345, 6.182], ["Si", 1.327, 4.346, 6.17], ["Si", 6.642, 4.35, 6.182], ["Co", 5.309, 0.147, 6.206], ["Co", -0.018, 0.157, 6.171], ["Co", 2.654, 6.031, 7.017], ["Co", 7.968, 6.05, 7.007], ["Si", 1.324, 1.819, 7.034], ["Si", 9.28, 1.825, 7.054], ["Si", 3.969, 1.817, 7.05], ["Si", 6.645, 1.825, 7.071], ["Si", 1.314, 7.711, 7.824], ["Si", 9.282, 7.737, 7.85], ["Co", 0.01, 3.513, 7.864], ["Si", 3.993, 7.692, 7.874], ["Si", 6.617, 7.691, 7.887], ["Co", 5.316, 3.519, 7.884], ["Si", 9.334, 5.238, 8.651], ["Si", 1.315, 5.219, 8.682], ["Si", 6.681, 5.176, 8.678], ["Si", 3.949, 5.169, 8.691], ["Co", 2.615, 0.942, 8.747], ["Co", 7.953, 0.961, 8.78], ["Si", 3.923, 2.695, 9.47], ["Si", 9.321, 2.649, 9.526], ["Co", -0.001, 6.991, 9.549], ["Si", 1.297, 2.666, 9.557], ["Co", 5.306, 6.791, 9.623], ["Si", 6.649, 2.736, 9.623], ["Co", 8.115, 4.384, 10.335], ["Si", 3.978, 0.093, 10.345], ["Si", 6.59, 0.087, 10.381], ["Co", 2.595, 4.357, 10.426], ["Si", 1.307, 0.237, 10.519], ["Si", 9.257, 0.232, 10.533], ["Si", 9.211, 6.207, 11.112], ["Si", 1.379, 6.19, 11.115], ["Co", 5.177, 1.842, 11.149], ["Si", 3.909, 6.062, 11.182], ["Si", 6.672, 5.883, 11.188], ["Co", 10.58, 2.008, 11.348], ["Co", 0.007, 4.636, 11.998], ["Si", 4.239, 3.767, 12.223], ["Co", 6.56, 3.627, 12.245], ["Si", 1.803, 3.189, 12.269], ["Si", 8.784, 3.316, 12.288], ["Si", 3.369, 1.241, 12.403], ["Si", 7.004, 1.339, 12.41], ["Co", 7.889, 7.61, 12.462], ["Co", 2.625, 7.533, 12.515], ["Cl", 10.581, 1.227, 13.376], ["Si", 9.336, 5.724, 13.559], ["Si", 1.322, 5.68, 13.562], ["Si", 6.692, 5.707, 13.57], ["Si", 3.919, 5.884, 13.601], ["Co", 5.181, 1.856, 13.631], ["Co", 2.764, 3.993, 14.277], ["Co", 8.022, 4.058, 14.379], ["Si", 6.569, 8.359, 14.382], ["Si", 4.03, 8.363, 14.405], ["Si", 9.108, 8.071, 14.404], ["Si", 1.509, 8.081, 14.442], ["Co", 5.325, 6.614, 15.152], ["Co", 0.017, 6.6, 15.195], ["Si", 6.625, 2.448, 15.296], ["Si", 1.514, 2.485, 15.407], ["Si", 9.16, 2.485, 15.419], ["Si", 4.013, 2.411, 15.426], ["Co", 7.988, 0.698, 16.039], ["Si", 1.377, 4.932, 16.062], ["Co", 2.642, 0.69, 16.088], ["Si", 4.015, 4.93, 16.093], ["Si", 9.304, 4.939, 16.091], ["Si", 6.664, 4.942, 16.093], ["Co", 0.035, 3.222, 16.866], ["Si", 6.642, 7.429, 16.925], ["Si", 4.016, 7.432, 16.931], ["Si", 9.33, 7.439, 16.941], ["Si", 1.314, 7.425, 16.962], ["Co", 5.341, 3.271, 17.003], ["Co", 2.668, 5.755, 17.751], ["Co", 7.994, 5.767, 17.768], ["Si", 6.67, 1.549, 17.772], ["Si", 9.307, 1.545, 17.791], ["Si", 1.344, 1.542, 17.816], ["Si", 3.997, 1.544, 17.81], ["Si", 9.333, 4.072, 18.6], ["Si", 1.334, 4.074, 18.612], ["Co", 0.003, 8.284, 18.627], ["Co", 5.333, 8.276, 18.611], ["Si", 6.682, 4.097, 18.648], ["Si", 3.989, 4.093, 18.649], ["Si", 3.997, 6.595, 19.455], ["Si", 9.315, 6.591, 19.465], ["Si", 6.662, 6.599, 19.462], ["Si", 1.344, 6.59, 19.457], ["Co", 2.666, 2.398, 19.472], ["Co", 7.995, 2.394, 19.461], ["Si", 1.345, 0.707, 20.318], ["Si", 6.661, 0.709, 20.304], ["Si", 4.002, 0.706, 20.311], ["Si", 9.31, 0.708, 20.321], ["Co", 0.014, 4.906, 20.293], ["Co", 5.331, 4.921, 20.313], ["Si", 9.318, 3.231, 21.149], ["Si", 4.004, 3.232, 21.155], ["Si", 1.34, 3.231, 21.155], ["Si", 6.66, 3.23, 21.15], ["Co", 7.989, 7.43, 21.149], ["Co", 2.671, 7.428, 21.143], ["Si", 6.662, 5.754, 21.991], ["Si", 1.339, 5.749, 21.982], ["Si", 9.32, 5.749, 21.984], ["Si", 3.998, 5.753, 21.99], ["Co", 5.331, 1.548, 21.99], ["Co", 0.014, 1.55, 21.994]], "upper_crystal": {"fills_the_heights_above_A": 22.41, "vectors_A": [[5.3155, 0.0, 0.0], [0.0, 8.4046, 0.0], [-2.6578, 2.5214, 0.8405]], "atoms_A": [["Co", 5.33, 8.273, 18.628], ["Si", 4.001, 9.113, 20.309], ["Si", 1.343, 10.794, 23.671]]}}, "notes_on_the_results": {"doubts": ["Few or none of the search's random starts led straight to this form, so a lower one may well exist."]}, "run_times": ["r²SCAN relaxation between two leads, in our DFT code (231 atoms): 19 s on one H200.", "r²SCAN relaxation of a bicrystal and its third vector, in our DFT code, 2 runs (174 atoms): 60 to 357 s each on 32 vCPUs (AMD EPYC, Intel Xeon).", "r²SCAN relaxation between two leads, in our DFT code (231 atoms): 529 s on 32 vCPUs (Intel Xeon).", "r²SCAN transmission in our DFT code, 2 runs (351 atoms): 386 to 470 s each on one H100.", "PBEsol transmission in our DFT code, 2 runs (351 atoms): 323 to 327 s each on one H100.", "LAK transmission in our DFT code, 2 runs (351 atoms): 471 s each on one H100."]}